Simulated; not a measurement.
{"formula": "Zr2CoIr", "space_group": "Amm2", "property": "relaxed structure and formation energy", "method": {"name": "r²SCAN", "program": "dft", "known_error": "On magnetic metals in our tests, it missed measured formation enthalpies by 0.08 eV per atom and volumes by 2% on average. Its competing phases and elements may have used any of our builds. Put on one zero, their energies agreed within 0.13 meV per atom in nine of ten, but about one magnetic run in fifty ended in another state."}, "notes": ["A learned potential took the relaxation's first steps, and DFT finished it. No distortion of lower symmetry was looked for, except any that an order of spins or orbitals brings, so the crystal may be unstable against one.", "The values with spin–orbit coupling rest on a further run, with no atom moved and the spins started along c. All the others leave it out.", "The hull is built from a list of measured and predicted phases of these elements, in the same method. Most of those were relaxed by a learned potential and then loosely by DFT, which in a few left the potential's cell as it was.", "In our tests the cohesive energies of 22 transition metals missed by 0.4 eV per atom on average, and a compound carries its elements' errors in proportion.", "The states at the Fermi level are averaged over about 0.1 eV.", "A label such as Zr1 counts that element's sites, in the structure's order.", "The formation energy is relative to ω-Zr (lower in r²SCAN than its usual form), ferromagnetic fcc Co (lower in r²SCAN than its usual form) and fcc Ir.", "r²SCAN puts the magnetic metals Cr, Fe and Co too low in energy beside many of their compounds, so one that has been made can seem unstable, most of all where that element is among its competing phases. In our tests, the formation energies of CoSb, Co₂P, Zr₂Co, HfCo₂, FeGe, FeSi and Cr₃Si lay about 0.1 to 0.2 eV per atom above measured ones, but those of Pt's alloys with Cr or Fe (CrPt₃, FePt, FePt₃ and Fe₃Pt) lay about as far below.", "r²SCAN can give a metal moments that are too large, or that the real one lacks, and can choose the wrong order."], "structure": {"cell": {"a": 4.306, "b": 3.328, "c": 9.807}, "sites": [["Zr", "2a", 0, 0, 0], ["Zr", "2b", 0.5, 0, 0.2831], ["Co", "2a", 0, 0, 0.7313], ["Ir", "2b", 0.5, 0, 0.5586]], "relaxed_in": "r²SCAN", "before_relaxation": {"source": "a calculated one from the Alexandria database", "space_group": "Amm2", "cell": {"a": 4.186, "b": 3.437, "c": 9.889}, "sites": [["Zr", "2a", 0, 0, 0], ["Zr", "2b", 0.5, 0, 0.2872], ["Co", "2a", 0, 0, 0.7349], ["Ir", "2b", 0.5, 0, 0.5638]]}}, "values": {"formation_energy_eV_per_atom": -0.565, "energy_above_hull_meV_per_atom": 84, "cohesive_energy_eV_per_atom": 6.37, "band_gap_eV": 0.0, "states_at_fermi_level_per_eV_per_atom": 0.7, "unenhanced_sommerfeld_coefficient_mJ_per_K2_per_mol_of_atoms": 1.64, "density_g_per_cm3": 10.25, "volume_Å3_per_atom": 17.57, "magnetic_order": "antiferromagnetic", "kind_of_order_is_decided_in_this_method": true, "net_moment_μB_per_formula_unit": 0.0, "formation_energy_with_spin_orbit_eV_per_atom": -0.562, "band_gap_with_spin_orbit_eV": 0.0, "states_at_fermi_level_with_spin_orbit_per_eV_per_atom": 0.7, "dimensions_of_bonding": 3, "is_polar": true, "nearest_neighbours_Å": {"Zr–Co": 2.64, "Zr–Ir": 2.7}, "neighbours": {"Zr1": "3 Co (1 at 2.64 and 2 at 2.81 Å), 4 Ir at 2.78 Å and 8 Zr (2 at 3.33, 4 at 3.45 and 2 at 3.51 Å)", "Zr2": "3 Ir (1 at 2.70 and 2 at 2.76 Å), 4 Co at 2.77 Å and 8 Zr (2 at 3.33, 4 at 3.45 and 2 at 3.51 Å)", "Co": "7 Zr (1 at 2.64, 4 at 2.77 and 2 at 2.81 Å) and 2 Ir at 2.74 Å", "Ir": "7 Zr (1 at 2.70, 2 at 2.76 and 4 at 2.78 Å) and 2 Co at 2.74 Å"}, "shortest_distances_of_other_pairs_Å": {"Co–Co": 3.33, "Ir–Ir": 3.33}, "lowest_mixture_of_other_formulas": [{"formula": "ZrCo", "space_group": "Pm-3m", "share_of_atoms": 0.5, "formation_energy_eV_per_atom": -0.318, "structure_is_from": "the Materials Project"}, {"formula": "ZrIr", "space_group": "Cmcm", "share_of_atoms": 0.5, "formation_energy_eV_per_atom": -0.972, "structure_is_from": "the Materials Project"}], "energy_above_that_mixture_meV_per_atom": 80}, "notes_on_the_results": {"notes": ["The crystal lies 84 meV per atom above another structure of this formula, one built by analogy in space group Fm-3m. That structure has a formation energy of −0.649 eV per atom and 17.3 Å³ per atom, and is listed with 4 atoms in its primitive cell. On its own mesh of k-points, that structure's gap is zero in r²SCAN."]}, "run_times": {"relaxation_and_ground_state": ["The learned potential PET-OMat, first guess at the structure, which DFT may not use (4 atoms): 12 s on 4 vCPUs (AMD EPYC).", "r²SCAN single point, 10 runs: from 10 s (4 atoms, 144 k-points, spin-polarised) to 38 s (8 atoms, 240 k-points, spin-polarised, light settings) on 4 vCPUs (Intel Xeon), summing to 3.9 min.", "r²SCAN single point, 4 runs (spin-polarised): from 11 s (8 atoms, 648 k-points) to 28 s (16 atoms, 144 k-points, light settings) on 16 vCPUs, summing to 74 s.", "r²SCAN relaxation, 4 runs (spin-polarised): from 18 s (8 atoms, 270 k-points, 7 steps) to 53 s (4 atoms, 3,000 k-points, 9 steps) on 16 vCPUs, summing to 2.1 min.", "r²SCAN single point (8 atoms, 270 k-points, spin-polarised, light settings): 14 s on 16 vCPUs (AMD EPYC).", "r²SCAN single point with band energies (8 atoms, 648 k-points, bands at 282 k-points, spin-polarised): 48 s on 16 vCPUs (Intel Xeon).", "r²SCAN single point with density of states (8 atoms, 189 k-points, 1,512-point k-mesh for the density of states, spin-polarised): 12 s on 16 vCPUs (AMD EPYC).", "r²SCAN+SOC single point with density of states (8 atoms, 189 k-points, 1,512-point k-mesh for the density of states): 53 s on 16 vCPUs (Intel Xeon).", "Together these used 1.7 vCPU-hours."]}}